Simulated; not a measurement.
{"formula": "Rh5SnP", "space_group": "P4/mmm", "property": "Bader charges", "method": {"name": "r²SCAN, with Bader's analysis of the density", "program": "our DFT code", "known_error": "In our tests on over 100 crystals, our DFT code's and VASP's mean charges of an element differed by 0.01 e in the median, and by about 0.3 e at most, in perchlorates, where our DFT code's match a calculation with all the electrons."}, "notes": ["Sites are numbered by element in the order of the structure's list, and are given only where an element's atoms differ by 0.05 e or more.", "A Bader charge is not an oxidation state: in a salt it's usually smaller, and in an alloy it also counts how the atoms share the space.", "Our own script averages the atoms' charges, and gives any maximum of the density on a bond between two like atoms of a non-metal or metalloid to those atoms.", "Electrons between the atoms, as in an electride, count as an atom's unless the density has a maximum there.", "The values leave out spin–orbit coupling."], "values": {"mean_charges_e": {"Rh": -0.18, "Sn": 0.92, "P": 0.0}, "charges_of_unlike_sites_e": {"Rh1": -0.33, "Rh2": -0.15}, "mean_basin_volumes_Å3": {"Rh": 15.4, "Sn": 14.2, "P": 11.5}}, "structure": {"cell": {"a": 3.935, "c": 6.621}, "sites": [["Rh", "1a", 0, 0, 0], ["Rh", "4i", 0, 0.5, 0.2978], ["Sn", "1c", 0.5, 0.5, 0], ["P", "1b", 0, 0, 0.5]], "relaxed_in": "r²SCAN", "starting_structure": "a calculated one from the Alexandria database"}, "ground_state": {"method": "r²SCAN", "program": "our DFT code", "energy_above_hull_meV_per_atom": 67, "magnetic_order": "none"}, "run_times": {"this_property": ["Our DFT code, r²SCAN single point with Bader charges (7 atoms, 810 k-points): 18 s on 4 vCPUs (AMD EPYC)."]}}